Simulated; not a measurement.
{"formula": "SrMn2(P2O7)2", "space_group": "P-1", "property": "surface energy and band edges", "of": {"face": "(0 0 1)", "terminations": ["Mn, with O at 0.46 Å beneath it as cut", "O, with 2 O at 0.79 Å beneath it as cut"]}, "method": {"name": "r²SCAN+U (U = 1.7 eV on Mn) on a slab", "program": "dft"}, "notes": ["The cut breaks 9.2 Mn–O (1.88 to 2.24 Å) bonds per nm², for the two new faces together.", "The slab's two sides differ, so its energy and stress are their means, and any pair of numbers is in the order of the terminations.", "With a U, the d or f electrons at a face may have several states, and no other was sought.", "The slab is bare and stoichiometric. A learned potential (PET-OMat) chose its cut.", "The remaining notes are on the crystal's structure and ground state.", "In our tests on oxides, the gap in r²SCAN with a U missed measured ones by 0.5 eV on average, and was about as often too wide as too narrow.", "r²SCAN+U can choose the wrong magnetic order, or give one to a crystal that really has none."], "caution": "Some of these results are doubtful; see the notes after them.", "structure": {"cell": {"a": 4.778, "b": 7.194, "c": 7.952, "alpha": 87.02, "beta": 85.25, "gamma": 71.01}, "sites": [["Sr", "1a", 0, 0, 0], ["Mn", "1b", 0, 0, 0.5], ["Mn", "1e", 0.5, 0.5, 0], ["P", "2i", 0.0285, 0.3776, 0.241], ["P", "2i", 0.3933, 0.2249, 0.7042], ["O", "2i", 0.0975, 0.1877, 0.342], ["O", "2i", 0.1162, 0.6459, 0.9195], ["O", "2i", 0.1875, 0.1025, 0.7122], ["O", "2i", 0.2005, 0.4503, 0.6556], ["O", "2i", 0.3116, 0.428, 0.1991], ["O", "2i", 0.3731, 0.8161, 0.4424], ["O", "2i", 0.4882, 0.7757, 0.1228]], "relaxed_in": "r²SCAN+U (U = 1.7 eV on Mn)", "starting_structure": "a guess, made by putting other elements into another crystal's structure, and relaxing or resizing it with learned potentials", "slab": {"atoms": 126, "thickness_A": 23.8, "surface_cell": {"a": 4.78, "b": 13.6, "gamma": 89.6}}}, "values": {"mean_surface_energy_J_per_m2": null, "ionisation_energy_eV": null, "electron_affinity_eV": null}, "ground_state": {"method": "r²SCAN+U", "program": "dft", "energy_above_hull_meV_per_atom": 0, "magnetic_order": "antiferromagnetic"}, "notes_on_the_results": {"notes": ["As cut, the slab has an electric field inside, from a polar cut or from charge that passes between its sides, and it wasn't relaxed. Another termination of this face needn't have one. Such a field tilts a slab's levels, and makes its energy depend on its thickness. So its figures are unreliable, and none is given as a value."], "on_the_method": {"known_error": "None applies, since it gives no value."}}, "run_times": {"this_property": ["The learned potential PET-OMat, first guess at the structure, which DFT may not use (42 atoms): 12 s on 4 vCPUs (AMD EPYC).", "The learned potential PET-OMat, screening and relaxations of candidate slabs, 4 runs: from 1.9 min (at most 96 atoms, 1 face) to 19 min (at most 200 atoms, 9 faces) on 16 vCPUs, summing to 29 min.", "r²SCAN+U relaxation in a fixed cell (168 atoms, 4 k-points, spin-polarised, cell with vacuum, 14 steps): 2.4 h on 32 vCPUs (Intel Xeon).", "r²SCAN+U relaxation in a fixed cell, 3 runs (spin-polarised): from 5.3 min (42 atoms, 40 k-points, 7 steps) to 2.0 h (84 atoms, 8 k-points, cell with vacuum, 39 steps) on 16 vCPUs, summing to 2.2 h.", "r²SCAN+U single point, 6 runs (spin-polarised): from 20 s (42 atoms, 30 k-points) to 1.8 h (126 atoms, 10 k-points, cell with vacuum) on 16 vCPUs, summing to 1.9 h.", "r²SCAN+U single point, 4 runs (spin-polarised): from 7.4 min (42 atoms, 432 k-points) to 46 min (126 atoms, 48 k-points, cell with vacuum) on 32 vCPUs, summing to 96 min.", "r²SCAN+U single point, with its SCF unconverged (126 atoms, 48 k-points, spin-polarised, cell with vacuum): 5.0 h on 32 vCPUs (Intel Xeon).", "r²SCAN+U single point, out of memory (126 atoms, 48 k-points, spin-polarised, cell with vacuum): 58 s on 32 vCPUs (Intel Xeon).", "r²SCAN+U single point, unfinished (126 atoms, 72 k-points, spin-polarised, cell with vacuum): 28 s on 32 vCPUs (AMD EPYC).", "r²SCAN+U single point with band energies (42 atoms, 20 k-points, bands at 1 k-point, spin-polarised): 19 s on 16 vCPUs (AMD EPYC).", "HSE06 single point with band energies (42 atoms, 20 k-points, bands at 4 k-points, spin-polarised): 13 min on 32 vCPUs (AMD EPYC).", "Together these used 369 vCPU-hours.", "These runs were for 4 cuts of its faces together."]}}